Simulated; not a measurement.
{"formula": "Hf4C3S", "space_group": "R-3m", "property": "relaxed structure and formation energy", "method": {"name": "r²SCAN", "program": "dft", "known_error": "On alloys and other crystals with few anions or none in our tests, it missed measured formation enthalpies by 0.05 eV per atom and volumes by 1.5% on average. Its competing phases and elements may have used any of our builds. Put on one zero, their energies agreed within 0.13 meV per atom in nine of ten, but about one magnetic run in fifty ended in another state."}, "notes": ["A learned potential took the relaxation's first steps, and DFT finished it. No distortion of lower symmetry was looked for, except any that an order of spins or orbitals brings, so the crystal may be unstable against one.", "The values with spin–orbit coupling rest on a further run, with no atom moved. All the others leave it out.", "The hull is built from a list of measured and predicted phases of these elements, in the same method. Most of those were relaxed by a learned potential and then loosely by DFT, which in a few left the potential's cell as it was.", "In our tests the cohesive energies of 22 transition metals missed by 0.4 eV per atom on average, and a compound carries its elements' errors in proportion.", "The states at the Fermi level are averaged over about 0.1 eV.", "A label such as Hf1 counts that element's sites, in the structure's order."], "values": {"formation_energy_eV_per_atom": -1.242, "energy_above_hull_meV_per_atom": 50, "cohesive_energy_eV_per_atom": 7.65, "band_gap_eV": 0.0, "states_at_fermi_level_per_eV_per_atom": 0.25, "unenhanced_sommerfeld_coefficient_mJ_per_K2_per_mol_of_atoms": 0.58, "density_g_per_cm3": 11.77, "volume_Å3_per_atom": 13.79, "magnetic_order": "none", "formation_energy_with_spin_orbit_eV_per_atom": -1.241, "band_gap_with_spin_orbit_eV": 0.0, "states_at_fermi_level_with_spin_orbit_per_eV_per_atom": 0.23, "dimensions_of_bonding": 3, "is_polar": false, "nearest_neighbours_Å": {"Hf–C": 2.22, "Hf–S": 2.69}, "neighbours": {"Hf1": "3 C at 2.22 Å, 3 S at 2.69 Å and 9 Hf (3 at 3.19 and 6 at 3.36 Å) [HfC₃S₃ octahedron, angles 77 to 98°]", "Hf2": "6 C (3 at 2.31 and 3 at 2.42 Å) and 12 Hf (3 at 3.18, 3 at 3.19 and 6 at 3.36 Å) [HfC₆ octahedron]", "C1": "6 Hf at 2.31 Å", "C2": "6 Hf (3 at 2.22 and 3 at 2.42 Å)", "S": "6 Hf at 2.69 Å"}, "lowest_mixture_of_other_formulas": [{"formula": "Hf3C2S", "space_group": "P6_3/mmc", "share_of_atoms": 0.75, "formation_energy_eV_per_atom": -1.362, "structure_is_from": "OQMD"}, {"formula": "HfC", "space_group": "Fm-3m", "share_of_atoms": 0.25, "formation_energy_eV_per_atom": -1.086, "structure_is_from": "the Materials Project"}], "energy_above_that_mixture_meV_per_atom": 50}, "structure": {"cell": {"a": 3.355, "c": 33.956}, "sites": [["Hf", "6c", 0, 0, 0.1117], ["Hf", "6c", 0, 0, 0.3705], ["C", "3a", 0, 0, 0], ["C", "6c", 0, 0, 0.2533], ["S", "3b", 0, 0, 0.5]], "relaxed_in": "r²SCAN", "before_relaxation": {"source": "a calculated one, made by putting other elements into a structure from the Materials Project or the Crystallography Open Database and relaxing it with the learned potential PET-OMat", "space_group": "R-3m", "cell": {"a": 3.347, "c": 34.201}, "sites": [["Hf", "6c", 0, 0, 0.1118], ["Hf", "6c", 0, 0, 0.3707], ["C", "3a", 0, 0, 0], ["C", "6c", 0, 0, 0.2541], ["S", "3b", 0, 0, 0.5]]}}, "notes_on_the_results": {"notes": ["Through its 3 C and 3 S, Hf1 shares edges with 12 Hf, and corners with 6 Hf (Hf–C/S–Hf 172 to 180°). Through its 6 C, Hf2 shares edges with 12 Hf, and corners with 6 Hf (Hf–C–Hf 172 to 180°).", "The formation energy is relative to hcp Hf, graphite and orthorhombic S₈.", "Another structure of this formula, one from OQMD in space group P6_3/mmc, lies 36 meV per atom below the crystal. That structure has a formation energy of −1.278 eV per atom and 13.7 Å³ per atom, and is listed with 16 atoms in its primitive cell. On its own mesh of k-points, that structure's gap is zero in r²SCAN.", "No lower state came from starting with parallel spins.", "Its electrons could fill whole bands, but these overlap the next by at least 0.88 eV."]}, "run_times": {"relaxation_and_ground_state": ["r²SCAN single point, 5 runs (8 atoms): from 8 s (432 k-points, light settings) to 17 s (1,024 k-points) on 4 vCPUs (AMD EPYC), summing to 62 s.", "r²SCAN relaxation (8 atoms, 432 k-points, 5 steps): 11 s on 16 vCPUs (AMD EPYC).", "r²SCAN single point with band energies (8 atoms, 432 k-points, bands at 208 k-points): 18 s on 4 vCPUs (AMD EPYC).", "r²SCAN single point with density of states (8 atoms, 196 k-points, 1,568-point k-mesh for the density of states): 17 s on 4 vCPUs (AMD EPYC).", "r²SCAN+SOC single point with density of states (8 atoms, 196 k-points, 1,568-point k-mesh for the density of states): 16 s on 16 vCPUs (AMD EPYC).", "Together these used 14 vCPU-minutes."]}}